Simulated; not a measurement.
{"formula": "Sr3Ti2O7", "space_group": "I4/mmm", "property": "relaxed structure and formation energy", "method": {"name": "r²SCAN", "program": "dft", "known_error": "On oxides and halides in our tests, it missed measured formation enthalpies by 0.07 eV per atom and volumes by 1% on average. Its competing phases and elements may have used one too. Put on one zero, their energies agreed within 0.13 meV per atom in nine of ten, but about one magnetic run in fifty ended in another state."}, "notes": ["A learned potential took the relaxation's first steps, and DFT finished it. No distortion of lower symmetry was looked for, except any that an order of spins or orbitals brings, so the crystal may be unstable against one.", "The hull is built from a list of measured and predicted phases of these elements, in the same method. Most of those were relaxed by a learned potential and then loosely by DFT, which in a few left the potential's cell as it was.", "In our tests the cohesive energies of 22 transition metals missed by 0.4 eV per atom on average, and a compound carries its elements' errors in proportion.", "A label such as Sr1 counts that element's sites, in the structure's order.", "The formation energy is relative to fcc Sr (ferromagnetic in r²SCAN, unlike the real metal; the moments lower that metal by about 8 meV per Sr atom), ω-Ti (lower in r²SCAN than its usual form) and O₂ molecules.", "Our list of phases has no other structure of this formula, so none was compared.", "The gap in r²SCAN is typically 20 to 30% too narrow, by our tests."], "values": {"formation_energy_eV_per_atom": -3.395, "energy_above_hull_meV_per_atom": 0, "cohesive_energy_eV_per_atom": 6.28, "band_gap_eV": 2.35, "gap_is_direct": false, "least_direct_gap_eV": 2.62, "density_g_per_cm3": 5.05, "volume_Å3_per_atom": 12.91, "magnetic_order": "none", "dimensions_of_bonding": 3, "is_polar": false, "nearest_neighbours_Å": {"Ti–O": 1.95, "Sr–O": 2.48}, "neighbours": {"Sr1": "12 O at 2.76 Å [SrO₁₂ cuboctahedron]", "Sr2": "9 O (1 at 2.48, 4 at 2.65 and 4 at 2.77 Å)", "Ti": "6 O (5 at 1.95 and 1 at 1.98 Å) [TiO₆ octahedron]", "O1": "2 Ti at 1.98 Å (180° apart) and 4 Sr at 2.76 Å", "O2": "1 Ti at 1.95 Å and 5 Sr (1 at 2.48 and 4 at 2.77 Å)", "O3": "2 Ti at 1.95 Å (178° apart) and 4 Sr (2 at 2.65 and 2 at 2.76 Å)"}, "shortest_distances_of_other_pairs_Å": {"Sr–Ti": 3.28, "Sr–Sr": 3.75, "Ti–Ti": 3.9}, "lowest_mixture_of_other_formulas": [{"formula": "Sr4Ti3O10", "space_group": "I4/mmm", "share_of_atoms": 0.708, "formation_energy_eV_per_atom": -3.413, "structure_is_from": "the Materials Project"}, {"formula": "Sr2TiO4", "space_group": "I4/mmm", "share_of_atoms": 0.292, "formation_energy_eV_per_atom": -3.346, "structure_is_from": "the Materials Project"}], "energy_above_that_mixture_meV_per_atom": -2}, "measured": ["Measured at an unlisted temperature: a = 3.899 Å and c = 20.400 Å (Roczniki Chemii 33, 239, 1959; COD 1530317). The relaxed volume is 0.1% smaller. In the measured cell, the relaxed fractional coordinates put every atom within 0.08 Å of its measured place.", "The measured optical gap is 3.22 eV, taken as an indirect gap, at an unstated temperature, by photocurrent spectroscopy, taken here to be of the form with space group I4/mmm (Paranthaman et al., Materials Chemistry and Physics, 1986).", "The measured static permittivity is 57.9, a mean over directions, at room temperature, on a polycrystal (quoted by Orloff et al., arXiv:0902.1572, 2009).", "Measured: band gap 3.2 eV (layered perovskite).", "Measured: volume 12.92 Å³/atom (diffraction)."], "structure": {"cell": {"a": 3.902, "c": 20.343}, "sites": [["Sr", "2a", 0, 0, 0], ["Sr", "4e", 0, 0, 0.1843], ["Ti", "4e", 0, 0, 0.4024], ["O", "2b", 0, 0, 0.5], ["O", "4e", 0, 0, 0.3064], ["O", "8g", 0, 0.5, 0.0961]], "relaxed_in": "r²SCAN", "before_relaxation": {"source": "a measured one from the Crystallography Open Database", "space_group": "I4/mmm", "cell": {"a": 3.899, "c": 20.4}, "sites": [["Sr", "2a", 0, 0, 0], ["Sr", "4e", 0, 0, 0.185], ["Ti", "4e", 0, 0, 0.405], ["O", "2b", 0, 0, 0.5], ["O", "4e", 0, 0, 0.31], ["O", "8g", 0, 0.5, 0.095]]}}, "notes_on_the_results": {"notes": ["Through its 12 O, Sr1 shares faces with 6 Sr and 8 Ti, and corners with 12 Sr. Through its 9 O, Sr2 shares faces with 5 Sr and 4 Ti, edges with 4 Sr, and corners with 8 Sr and 1 Ti. Through its 6 O, Ti shares faces with 8 Sr, and corners with 1 Sr and 5 Ti (Ti–O–Ti 178 to 180°).", "The relaxed crystal is itself among the listed phases, one from the Materials Project, and the Materials Project or the COD lists a sample in its space group.", "No moments survive from a start with parallel spins.", "The band gap is indirect, from the zone-boundary point k = (0.5, 0.5, 0) to Γ. The least direct gap lies at Γ. Here k is in the reciprocal axes of the conventional cell."]}, "run_times": {"relaxation_and_ground_state": ["r²SCAN single point, 2 runs (12 atoms): 6 s (64 k-points, spin-polarised) and 7 s (256 k-points) on 4 vCPUs (AMD EPYC).", "r²SCAN relaxation (12 atoms, 64 k-points, 5 steps): 7 s on 4 vCPUs (AMD EPYC).", "r²SCAN single point with band energies, 2 runs (12 atoms, 64 k-points): 6 s (bands at 20 k-points) and 8 s (bands at 56 k-points) on 4 vCPUs (AMD EPYC).", "Together these used 2.3 vCPU-minutes."]}}